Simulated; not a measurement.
{"formula": "MoS2", "space_group": "P-3m1", "property": "phonon-limited electrical resistivity", "method": {"name": "An attempt at harmonic phonons and their coupling to the electrons by linear response in r²SCAN, without spin–orbit coupling", "program": "dft", "known_error": "In our tests, several metals that have been made had an imaginary phonon in PBEsol, and of the 48 that didn't, three had one in r²SCAN."}, "notes": ["The second relaxation and the linear response have no dispersion forces."], "structure": {"cell": {"a": 3.219, "c": 5.971}, "sites": [["Mo", "1a", 0, 0, 0], ["S", "2d", "1/3", "2/3", 0.259]], "relaxed_in": "r²SCAN+rVV10", "starting_structure": "a calculated one from the Open Quantum Materials Database"}, "values": {"resistivity_300K_microohm_cm": null}, "ground_state": {"method": "r²SCAN+rVV10", "program": "dft", "energy_above_hull_meV_per_atom": 293, "magnetic_order": "none"}, "notes_on_the_results": {"notes": ["No value is given. In r²SCAN it has an imaginary harmonic phonon, of 32.5i meV at q = (0.5, 0, 0) in the reciprocal axes of the cell that is given. The crystal may distort, or be held by its atoms' own motion, or the functional may be wrong. In that phonon, Mo has 73% of the atoms' mean square displacement and S 27%. That displacement is 73% in the plane of a and b and 27% along c. Of the mean square motion between Mo and its nearest neighbours (S), 7% is along the bonds and the rest across them. For the linear response, the crystal was first relaxed again in r²SCAN, where its volume is 5.3% larger and its cell's proportions change by 4%.", "The remaining notes are on the crystal's structure and ground state.", "The crystal lies 293 meV per atom above another structure of this formula, a measured one (COD 1531960) in space group P6_3/mmc."]}, "run_times": {"this_property": ["r²SCAN single point (3 atoms, 196 k-points): 2 s on 4 vCPUs (AMD EPYC 9R45).", "r²SCAN relaxation, 2 runs (3 atoms): 16 s (972 k-points, 7 steps) and 16 s (4,356 k-points, 5 steps) on 4 vCPUs (Intel Xeon).", "r²SCAN DFPT electron–phonon coupling with its ground state, Boltzmann resistivity and Eliashberg equations, stopped early after an imaginary phonon (3 atoms, 972 k-points, 36-point q-mesh): 68 s on 16 vCPUs (AMD EPYC).", "Together these used 20 vCPU-minutes."]}}